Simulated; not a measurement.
{"formula": "BaGeTeO6", "space_group": "P-6c2", "property": "Raman spectrum", "method": {"name": "harmonic modes at Γ, from force constants, Born charges and Raman tensors by perturbation theory in r²SCAN, with Placzek's formula for a powder's areas at 532 nm and 300 K, off resonance", "program": "The DFT code, with our own scripts for the modes, their symmetries and their areas", "known_error": "In our tests on 40 insulators, half of 110 measured Raman lines were met within 1.4%, and nine in ten within 7%; the line of largest area was the one that is measured strongest in 8 of 10 crystals (whose spectra we took from memory), and no efficiency was set against a measured one."}, "notes": ["Strongest means of largest area. Widths aren't calculated, and a narrow line may stand taller.", "Only a few kinds of bond are examined in naming a mode's motion, so it may also stretch others.", "Polar modes are given at their transverse frequencies, with only the Raman area that is scattered within about 15 cm⁻¹ of those. Their longitudinal and oblique waves scatter at other frequencies, and are left out of the lines, the total and the shares.", "Stability away from Γ wasn't calculated.", "The values leave out spin–orbit coupling.", "The remaining notes are on the crystal's structure and ground state.", "The gap in r²SCAN is typically 20 to 30% too narrow, by our tests."], "structure": {"cell": {"a": 5.109, "c": 11.669}, "sites": [["Ba", "2b", 0, 0, 0.25], ["Ge", "2c", "1/3", "2/3", 0], ["Te", "2e", "2/3", "1/3", 0], ["O", "12l", 0.0039, 0.3885, 0.093]], "relaxed_in": "r²SCAN", "starting_structure": "a calculated one from the Open Quantum Materials Database"}, "values": {"lines_allowed_by_symmetry": 20, "strongest_line_cm-1": 712, "strongest_line_percent_of_area": 74, "strongest_line_efficiency_1e-9_per_cm_per_sr": 260, "total_efficiency_1e-9_per_cm_per_sr": 360, "lines": [{"frequency_cm-1": 55, "symmetry": "E″", "area_percent_of_strongest": "<1", "kinetic_energy_and_motion": "Te 43%, O 33%, Ge 24%"}, {"frequency_cm-1": 85, "symmetry": "E′", "area_percent_of_strongest": 4, "kinetic_energy_and_motion": "Ba 100%"}, {"frequency_cm-1": 104, "symmetry": "E′", "area_percent_of_strongest": "<1", "kinetic_energy_and_motion": "Ba 68%"}, {"frequency_cm-1": 216, "symmetry": "E″", "area_percent_of_strongest": 6, "kinetic_energy_and_motion": "O 100%"}, {"frequency_cm-1": 220, "symmetry": "E′", "area_percent_of_strongest": 3, "kinetic_energy_and_motion": "O 99%"}, {"frequency_cm-1": 302, "symmetry": "A1′", "area_percent_of_strongest": 1, "kinetic_energy_and_motion": "O 100%"}, {"frequency_cm-1": 316, "symmetry": "E″", "area_percent_of_strongest": "<1", "kinetic_energy_and_motion": "O 83%"}, {"frequency_cm-1": 321, "symmetry": "E′", "area_percent_of_strongest": "<1", "kinetic_energy_and_motion": "O 81%"}, {"frequency_cm-1": 347, "symmetry": "E″", "area_percent_of_strongest": 2, "kinetic_energy_and_motion": "Ge 60%, Te 34%"}, {"frequency_cm-1": 349, "symmetry": "E′", "area_percent_of_strongest": "<1", "kinetic_energy_and_motion": "Ge 58%, Te 35%"}, {"frequency_cm-1": 445, "symmetry": "E″", "area_percent_of_strongest": "<1", "kinetic_energy_and_motion": "O 94%; stretches Ge–O"}, {"frequency_cm-1": 449, "symmetry": "E′", "area_percent_of_strongest": 1, "kinetic_energy_and_motion": "O 95%; stretches Ge–O"}, {"frequency_cm-1": 520, "symmetry": "E″", "area_percent_of_strongest": 1, "kinetic_energy_and_motion": "O 89%; stretches Ge–O and Te–O"}, {"frequency_cm-1": 524, "symmetry": "E′", "area_percent_of_strongest": 2, "kinetic_energy_and_motion": "O 89%; stretches Ge–O and Te–O"}, {"frequency_cm-1": 589, "symmetry": "E″", "area_percent_of_strongest": 1, "kinetic_energy_and_motion": "O 100%; stretches Te–O"}, {"frequency_cm-1": 590, "symmetry": "E′", "area_percent_of_strongest": 1, "kinetic_energy_and_motion": "O 100%; stretches Te–O"}, {"frequency_cm-1": 657, "symmetry": "A1′", "area_percent_of_strongest": 1, "kinetic_energy_and_motion": "O 100%; stretches Ge–O"}, {"frequency_cm-1": 703, "symmetry": "E″", "area_percent_of_strongest": 7, "kinetic_energy_and_motion": "O 97%; stretches Te–O"}, {"frequency_cm-1": 703, "symmetry": "E′", "area_percent_of_strongest": "<1", "kinetic_energy_and_motion": "O 96%; stretches Te–O"}, {"frequency_cm-1": 712, "symmetry": "A1′", "area_percent_of_strongest": 100, "kinetic_energy_and_motion": "O 100%; stretches Te–O"}], "optical_modes_by_where_symmetry_allows_them": {"Raman": "3A1′ + 8E″", "infrared": "5A2″", "Raman and infrared": "9E′", "neither Raman nor infrared": "4A1″ + 5A2′"}, "mean_electronic_permittivity": 3.26}, "ground_state": {"method": "r²SCAN", "program": "dft", "energy_above_hull_meV_per_atom": 0, "magnetic_order": "none"}, "notes_on_the_results": {"notes": ["In the vibration at 712 cm⁻¹, with the largest move of an atom taken as 0.1 Å, the first-order changes of length include +0.10 Å for Te–O (1.93 Å long) and −0.08 Å for Ba–O (2.69 Å long)."]}, "run_times": {"this_property": ["r²SCAN DFPT Γ-point phonons, permittivity and Born charges with their ground state (18 atoms, 50 k-points, further k-points of its own for the field's response): 74 s on 16 vCPUs (Intel Xeon).", "r²SCAN DFPT Raman tensors and χ⁽²⁾ with their ground state (18 atoms, 18 k-points, 32-point k-mesh for the density and further k-points of its own for the field's response): 65 s on 16 vCPUs (AMD EPYC).", "Together these used 37 vCPU-minutes."]}}